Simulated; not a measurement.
{"fragment": "CHC(C)O", "formula": "C3HO", "face": "Ru(10-15)", "about": "Part of a network of reactions for the thermal atomic layer deposition of Ru on itself. The slab was cut from the crystal at rev-vdW-DF2's lattice (a = 2.711, c = 4.276 Å), and is 7.2 Å thick, with its lowest 50% of atoms held. It has narrow (0001) terraces, between steps of both close-packed sorts. In rev-vdW-DF2's tests of this slab with Cl, CO and an adatom, a finer k-mesh than the energies' moved an energy of adsorption by up to 0.01 eV (0.6%), a wider cell (where the site was the same) by 0.01 eV (0.6%), and more held layers by 0.13 eV (7.0%), where the percentages are of those energies' mean size.", "method": "Plane-wave PAW DFT. rev-vdW-DF2 made the structures and vibrations, from starts that learned potentials proposed, and r²SCAN+rVV10, optB88-vdW and RPBE are single points on those structures. optB88-vdW is close kin to rev-vdW-DF2, so their agreement shows little, and RPBE has no dispersion, so it binds large fragments too weakly. A star marks what is adsorbed. Each fragment is alone in its cell on a clean face, where a film that grows is crowded and rough. Energies are electronic, with no zero-point energy unless they say so. The slab is Ru80, with its lowest 40 atoms held, in a cell of 1.35 nm² by 22.5 Å, with a dipole correction. Its k-mesh is 2×2 shifted for structures and 3×3 for energies, which are extrapolated from a Gaussian smearing of 0.2 eV. Each energy had a search for lower electronic states. rev-vdW-DF2's also tested for a magnet, and the other methods have spin only where it found one. Free molecules and solids were relaxed in rev-vdW-DF2 too, in cells and meshes of their own, and each method has one cutoff for them and the slab. Atoms count as bonded within 1.22 times the sum of their covalent radii plus 0.1 Å, and hollows of different stacking aren't told apart. Wavenumbers are with the slab held still, so by the reduced mass the stretch of a bond to one of its atoms is too low, by up to about half where that atom is much the lighter.", "search": "The learned potential PET-MAD relaxed 56 starts, which were made by docking it at random sites. It then tried 32 changes to the lowest. Another learned potential relaxed 96 more starts. DFT relaxed 5 of the proposed structures.", "known_errors": ["Against 9 binding energies of H, O and small molecules on Ru, Rh and Ir, derived from measurements, the mean absolute error was 0.33 eV (29% of the mean size) in rev-vdW-DF2, 0.49 (43%) in r²SCAN+rVV10, 0.33 (29%) in optB88-vdW and 0.29 (25%) in RPBE. In rev-vdW-DF2, all of them were too strong. RPBE's error is mostly that of NH₃ and two alkanes, which it binds too weakly or not at all. In rev-vdW-DF2, 7 differences between them of over 0.2 eV (0.61 on average) were 25% off, and 100% had the right sign. So rev-vdW-DF2 missed our pass mark (0.2 eV and 25%, with differences under 50% off and 85% right in sign). Trends between faces are barely tested. No measured case had a halogen, a precursor or a large ligand, or was on Mo or a compound.", "A random 75 early fragments were searched again, about three times as hard and from another seed. In rev-vdW-DF2 that found a state over 0.1 eV lower (3% of a mean formation energy) in 6 of them, by at most 0.8 eV. The larger ones among them had had about 50 to 65 starts on PET-MAD, where later ones have 112."], "first_starts_that_became_something_else_on_PET-MAD": {"CCHCO*": 4, "cyclo[C(O)CCH]*": 1}, "formation_energy_eV": {"reaction": "3 CH4(g) + H2O(g) → CHC(C)O* + 6.5 H2(g)", "rev-vdW-DF2": 3.08, "r²SCAN+rVV10": 3.35, "optB88-vdW": 3.2, "RPBE": 4.6, "range": "1.52 eV, 43% of their mean size (0.27 eV without RPBE)", "signs": "agree"}, "in_rev-vdW-DF2": {"bonded": "C to 3 Ru; C to 1 Ru; C to 2 Ru; O to 1 Ru", "bonds_to_the_slab_Å": {"C1–Ru(s)": [1.98, 2.01, 2.12], "C2–Ru(s)": [2.24], "C3–Ru(s)": [2.04, 2.29], "O5–Ru(s)": [2.01]}, "own_bonds_Å": {"C1–C2": 1.46, "C2–C3": 1.45, "C3–H4": 1.11, "C2–O5": 1.34}, "bader_charge_e": -1.25, "bader_charges_e": {"C1": -0.51, "C2": 0.54, "C3": -0.32, "H4": 0.05, "O5": -1.02}, "work_function_eV": {"clean": 4.87, "with_it": 4.97}, "d_band_centre_of_the_bonded_atoms_when_clean_eV": -1.49, "largest_move_of_a_slab_atom_Å": 0.16, "wavenumbers_cm-1": "174 235 340 363 403 457 602 628 653 748 923 1048 1165 1210 2898", "poses_and_their_eV_above_it_on_the_structures_mesh": [["C to 3 Ru; C to 1 Ru; C to 2 Ru; O to 1 Ru", 0.0], ["C to 4 Ru; C to 2 Ru; C to 3 Ru; O to 1 Ru", 0.09], ["C to 3 Ru; C to 2 Ru", 0.18], ["C to 3 Ru; C to 1 Ru; C to 2 Ru; O to 1 Ru", 0.3], ["C to 4 Ru; C to 1 Ru; C to 2 Ru; O to 1 Ru", 0.41]], "structure_Å": "C1 0.00 0.00 -0.02; C2 0.63 -1.05 0.76; C3 0.10 -2.39 0.54; H4 0.66 -3.17 1.09; O5 1.77 -0.85 1.43; Ru(s) 0.36 1.38 -1.44; Ru(s) 0.67 -1.41 -1.45; Ru(s) -1.86 -0.24 -0.66; Ru(s) -1.46 -2.94 -0.65; Ru(s) 3.04 -1.08 -0.11"}, "run_times": ["a search for a fragment's poses with the learned potential PET-MAD (85 atoms): 287 s on 16 vCPUs (AMD EPYC).", "relaxations with a learned potential, and not DFT (85 atoms): 18 s on one shared H100.", "rev-vdW-DF2 relaxation of a slab, 6 runs (80 to 85 atoms): 45 to 364 s each on 16 vCPUs (AMD EPYC, Intel Xeon).", "rev-vdW-DF2 single point on a slab, with a search for lower electronic states, 4 runs (80 to 85 atoms): 29 to 3,359 s each on 16 vCPUs (AMD EPYC, Intel Xeon).", "r²SCAN+rVV10 single point on a slab, with a search for lower electronic states, 2 runs (80 to 85 atoms): 156 to 670 s each on 16 vCPUs (AMD EPYC, Intel Xeon).", "optB88-vdW single point on a slab, with a search for lower electronic states, 2 runs (80 to 85 atoms): 54 to 65 s each on 16 vCPUs (AMD EPYC).", "RPBE single point on a slab, with a search for lower electronic states, 2 runs (80 to 85 atoms): 37 to 77 s each on 16 vCPUs (AMD EPYC, Intel Xeon).", "rev-vdW-DF2 force constants of an adsorbate by finite differences in the DFT code (85 atoms): 1,678 s on 16 vCPUs (Intel Xeon)."]}